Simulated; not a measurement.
{"material": "amorphous Ge₃₆S₆₄", "nominal_atomic_percent": {"Ge": 36.0, "S": 64.0}, "how_its_cells_were_made": "A learned potential (a NEP) cooled 6 melts of about 100 atoms (starting temperature 1200 K) at 0.7 K/ps, under 0.3 GPa, and another, PET-MAD, annealed them. VASP, in r²SCAN+rVV10 without spin, then relaxed each glass's atoms and volume at 0 K. The melts were cooled under a load, which was chosen to bring six trial glasses near their measured densities. So fast a quench leaves more disorder than a real glass has, and the composition may really crystallise or unmix.", "cell": "Number 1 of 6. One cell's values scatter about the glass's.", "atoms_in_the_cell": {"Ge": 36, "S": 64}, "structure": {"method": "A learned potential's quench, last relaxed in r²SCAN+rVV10 by our DFT code.", "cubic_cell_side_angstrom": 13.754, "positions_angstrom": {"Ge": [[2.45, 1.31, 12.64], [3.59, 3.56, 10.15], [2.95, 6.15, 2.69], [5.46, 10.25, 12.11], [7.51, 12.38, 0.37], [5.13, 11.4, 2.92], [6.62, 5.29, 10.38], [0.45, 2.16, 9.74], [0.66, 7.2, 8.79], [10.56, 4.26, 0.07], [11.38, 11.74, 7.6], [0.26, 7.86, 1.12], [13.17, 0.59, 3.38], [7.83, 3.16, 5.06], [11.22, 0.44, 9.39], [1.74, 4.29, 6.42], [10.35, 8.78, 6.08], [8.79, 3.58, 2.34], [8.29, 13.01, 10.94], [8.04, 5.98, 7.17], [3.46, 11.77, 11.71], [5.12, 9.3, 6.91], [10.94, 12.4, 12.64], [11.99, 7.24, 13.02], [13.51, 5.03, 3.72], [2.15, 11.42, 4.99], [13.72, 0.19, 6.69], [2.07, 9.99, 7.68], [5.45, 6.77, 13.6], [5.45, 8.44, 2.79], [11.59, 5.73, 7.1], [0.73, 9.12, 11.71], [5.73, 12.0, 9.03], [13.44, 2.11, 0.81], [6.11, 3.26, 7.82], [12.09, 11.55, 5.17]], "S": [[5.95, 5.26, 6.78], [8.31, 7.79, 5.88], [10.41, 10.27, 4.41], [3.63, 5.62, 0.61], [9.29, 4.27, 6.39], [13.36, 13.67, 1.25], [6.86, 7.37, 1.44], [2.1, 4.33, 3.64], [8.02, 6.71, 9.32], [1.48, 11.04, 10.84], [12.59, 12.4, 9.41], [12.26, 8.88, 11.49], [1.35, 1.64, 7.81], [10.22, 9.89, 8.05], [6.98, 4.39, 3.37], [3.12, 13.11, 13.5], [11.36, 13.47, 4.29], [3.73, 9.37, 8.88], [1.82, 2.68, 0.53], [9.98, 0.76, 11.26], [10.19, 13.67, 7.5], [10.4, 5.14, 2.11], [3.94, 13.01, 9.93], [6.89, 5.34, 12.6], [12.61, 2.73, 2.8], [4.01, 9.83, 1.79], [7.35, 13.54, 9.03], [4.53, 6.87, 4.07], [2.11, 6.43, 7.32], [0.73, 0.65, 11.36], [4.09, 2.5, 8.24], [2.85, 9.37, 5.6], [6.61, 1.75, 6.27], [12.05, 2.52, 9.34], [7.29, 3.25, 9.73], [11.83, 8.29, 1.26], [8.82, 2.87, 0.22], [1.13, 0.8, 4.73], [9.2, 1.94, 3.77], [12.6, 6.07, 9.15], [0.05, 9.31, 8.16], [6.48, 9.97, 4.04], [13.13, 4.22, 5.95], [4.28, 2.33, 11.87], [7.02, 10.25, 13.71], [4.54, 8.21, 12.19], [1.71, 7.37, 10.77], [0.18, 10.94, 3.99], [6.28, 13.12, 2.11], [3.58, 12.7, 3.88], [6.73, 13.59, 12.43], [1.92, 12.21, 7.07], [1.34, 9.47, 0.06], [4.44, 5.62, 10.04], [1.32, 7.69, 3.04], [1.42, 4.07, 10.32], [12.26, 3.06, 12.94], [6.56, 10.27, 10.15], [12.11, 7.52, 5.71], [0.07, 6.06, 13.57], [9.63, 12.7, 0.81], [5.64, 11.58, 6.88], [9.47, 11.2, 11.25], [10.36, 5.91, 12.31]]}}, "density": {"method": "The volume that VASP's r²SCAN+rVV10 gave after the learned potential's quench.", "known_error": "It was about 4% under the measured density in 32 chalcogenide glasses and films.", "g_per_cm3": 2.98}, "thermal_conductivity": {"method": "Calculated by the harmonic theory of Allen and Feldman, in r²SCAN+rVV10 without spin, by our plane-wave PAW DFT code. That relaxed the cell's atoms again at its volume, to 0.003 eV/Å, and found its force constants by perturbation theory, at 300 eV and Γ. They were interpolated to 4×4×4 wavevectors, with the long-ranged forces of the Born charges. A mode's diffusivity sums its couplings to the others by the heat flux, and we gave that sum's delta function a Gaussian's standard deviation of 0.6 meV, which is four spacings of the lower half of the modes. The modes have Bose–Einstein statistics, and the structure is frozen at every temperature. Anharmonicity, the long free paths of sound waves, any electrons' heat and a film's interfaces are left out.", "known_error": "It usually reads low, and it failed its check on changes. For about 35 chalcogenide glasses and films at room temperature, it gave a median of about 0.75 of the measured value, and 0.6 to 1.15 for eight in ten. Most bulk selenides read about 0.7, as did Ge₂Sb₂Te₅, the best-measured film, while one laboratory's films and two Te-rich glasses mostly read high. It followed the changes among bulk Ge–Ga–Se glasses, but among like tellurides it did worse than assuming none. Other temperatures are unchecked, and many such glasses soften or crystallise below 600 K.", "cautions": ["Some of these results are doubtful; see the notes after them."], "at_300_k_w_per_m_k": 0.239, "along_x_y_and_z_at_300_k_w_per_m_k": [0.24, 0.204, 0.271], "by_temperature_w_per_m_k": {"100 K": 0.184, "150 K": 0.21, "200 K": 0.225, "250 K": 0.233, "300 K": 0.239, "400 K": 0.245, "500 K": 0.247, "600 K": 0.249}, "notes_on_the_results": {"cautions": ["In this cell, some interpolated modes away from Γ are imaginary, and are left out."]}}, "dielectric_response": {"method": "Perturbation theory in r²SCAN+rVV10 by our DFT code, on one shifted k-point, with the ions' part from the harmonic modes at Γ. One soft mode can dominate that part in a cell.", "known_error": "These weren't checked against measurements, and defect levels in a quenched cell's gap can inflate them. In 99 chalcogenide cells the electronic constant was a median 6% above that of a method in VASP, and the static one 9%.", "electronic_dielectric_constant": 5.25, "static_dielectric_constant": 7.82, "mean_born_charges_e": {"Ge": 2.48, "S": -1.39}}, "run_times": ["r²SCAN+rVV10 relaxation, perturbation theory with a field and Allen–Feldman sums in our DFT code (100 atoms): 934 s on 16 vCPUs (AMD EPYC)."]}